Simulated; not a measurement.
{"step": "Rh(CH2CHCH2)3* + O* → Rh(CH2CHCH2)2* + CH2CH(CH2)O*", "face": "Rh(100)", "about": "Part of a network of reactions for the thermal atomic layer deposition of Rh on itself. The slab was cut from the crystal at rev-vdW-DF2's lattice (a = 3.811 Å), and is 7.6 Å thick, with its lowest 60% of atoms held. In rev-vdW-DF2 its surface energy is 14% above that of the lowest face that was tried, (111). In rev-vdW-DF2's tests of this slab with Cl, CO and an adatom, a finer k-mesh than the energies' moved an energy of adsorption by up to 0.01 eV (0.6%), a wider cell (where the site was the same) by 0.007 eV (0.4%), and more held layers by 0.02 eV (1.1%), where the percentages are of those energies' mean size.", "method": "Plane-wave PAW DFT in our DFT code. rev-vdW-DF2 made the structures and vibrations, from starts that learned potentials proposed, and r²SCAN+rVV10, optB88-vdW and RPBE are single points on those structures. optB88-vdW is close kin to rev-vdW-DF2, so their agreement shows little, and RPBE has no dispersion, so it binds large fragments too weakly. A star marks what is adsorbed. Each fragment is alone in its cell on a clean face, where a film that grows is crowded and rough. Energies are electronic, with no zero-point energy unless they say so. The slab is Rh125, with its lowest 75 atoms held, in a cell of 1.82 nm² by 25 Å, with a dipole correction. Its k-mesh is 2×2 shifted for structures and 3×3 shifted for energies, which are extrapolated from a Gaussian smearing of 0.2 eV. Each energy had a search for lower electronic states. rev-vdW-DF2's also tested for a magnet, and the other methods have spin only where it found one. Wavenumbers are with the slab held still, so by the reduced mass the stretch of a bond to one of its atoms is too low, by up to about half where that atom is much the lighter. Reactants and products are each at their lowest found, and apart, from runs that aren't among those timed here. For a metal complex that any cycle doses, a whole silane, H2, O2, O3 and N2O, that is only among the forms in which it lands from the gas. Atoms count as bonded within 1.22 times the sum of their covalent radii plus 0.1 Å, and hollows of different stacking aren't told apart.", "search": "The learned potential PET-MAD began 32 scans, and refined the lowest, which it also tried at 24 other places. Another learned potential climbed from 32 copies of the lowest tops. A second search began from a low pose of Rh(CH2CHCH2)3* that DFT had relaxed. DFT tried 4 of the lowest paths, and a lower one may exist. Moves between sites and conformers are taken to be faster than the step. One calculator jumped between all these structures, which is the likely cause of any warning on its trajectory's energy.", "known_errors": ["Against 15 barriers of small molecules on Ru, Rh, Ir and NiAl, derived from measurements (three are those of functionals that match molecular beams, one of them RPBE), the mean absolute error was 0.41 eV (46% of the mean size) in rev-vdW-DF2, 0.50 (55%) in r²SCAN+rVV10, 0.35 (39%) in optB88-vdW and 0.16 (18%) in RPBE. On average rev-vdW-DF2 put the 7 from the gas 0.56 eV (77%) too low, the 5 splittings on the surface 0.29 eV (31%) too low and the 3 recombinations 0.28 eV (22%) too high. In rev-vdW-DF2, 29 differences between them of over 0.2 eV (0.87 on average) were 58% off, and 86% had the right sign. So rev-vdW-DF2 missed our pass mark (0.2 eV and 25%, with differences under 50% off and 85% right in sign). RPBE met it. Trends between faces are barely tested. No measured case had a halogen, a precursor or a large ligand, or was on Mo or a silicide.", "In all 26 whole reactions that were checked against tabulated enthalpies (of metal halides, carbonyls and RuO₄), all four methods put the way from the gaseous precursor to the film too far uphill, by a mean 1.6 to 1.9 eV a molecule (47% to 57% of the mean size). Their spread doesn't show this error, and how it's shared among the steps is unknown.", "A random 162 steps were searched again on PET-MAD alone, about three times as hard and from another seed. In rev-vdW-DF2 its top was over 0.1 eV lower (about 14% of a typical barrier) in 24, and that much higher in 11. Only 10 of the lower ones were converged saddles that lead to the products, and those were at most 0.5 eV lower.", "As a test of the program alone, VASP made r²SCAN+rVV10 single points on the same structures for 1099 steps of smaller fragments without spin. Its barriers differed from our DFT code's by a mean 0.004 eV (0.6% of their mean size), and by at most 0.03."], "outcome": "The top is a saddle that was converged on DFT's forces, with a negative curvature along its mode. DFT relaxations from its two sides gave the structures before and after it. Those could stop at 0.05 eV/Å, so either may be a shelf and no true minimum. It's the highest point of a path of several stages, not all of which DFT followed. The reactants are still whole on both sides of this saddle, so it only changes how they're bound. A further search went on from there towards the products, and its top lies 0.05 eV lower in rev-vdW-DF2, though that is no converged saddle.", "top_above_the_reactants_eV": {"rev-vdW-DF2": 1.12, "r²SCAN+rVV10": 1.18, "optB88-vdW": 1.15, "RPBE": 1.19, "range": "0.07 eV, 6% of their mean size (0.06 eV without RPBE)"}, "reaction_energy_eV": {"rev-vdW-DF2": -0.12, "r²SCAN+rVV10": -0.15, "optB88-vdW": -0.09, "RPBE": -0.23, "range": "0.14 eV, 95% of their mean size (0.06 eV without RPBE)", "signs": "agree"}, "rates": {"about": "By transition-state theory, at kT/h over the highest in free energy of the top and the two sides, with no tunnelling, diffusion or count of equivalent paths. Where two fragments meet, a constant is per site, and is to be multiplied by both coverages. The adsorbate's atoms vibrate harmonically on a rigid slab, with imaginary modes and those under 50 cm⁻¹ raised to that, which understates the entropy of what is loosely bound.", "°C": [200, 300, 400], "forward": {"rev-vdW-DF2_zero_point_change_to_the_top_eV": -0.03, "rev-vdW-DF2_prefactor_over_the_top_at_300_°C_per_s": "1.2e+12", "log10_rate_constant_per_s": {"rev-vdW-DF2": [0.4, 2.4, 3.9], "r²SCAN+rVV10": [-0.2, 1.9, 3.4], "optB88-vdW": [0.1, 2.2, 3.7], "RPBE": [-0.4, 1.8, 3.3], "range": [0.8, 0.6, 0.6], "range_without_RPBE": [0.6, 0.5, 0.5]}}, "backward": {"rev-vdW-DF2_zero_point_change_to_the_top_eV": -0.1, "rev-vdW-DF2_prefactor_over_the_top_at_300_°C_per_s": "1.2e+13", "log10_rate_constant_per_s": {"rev-vdW-DF2": [0.8, 3.0, 4.6], "r²SCAN+rVV10": [-0.1, 2.3, 3.9], "optB88-vdW": [0.8, 3.0, 4.6], "RPBE": [-1.1, 1.4, 3.2], "range": [1.9, 1.6, 1.4], "range_without_RPBE": [0.9, 0.7, 0.7]}}}, "in_rev-vdW-DF2": {"apart": {"Rh(CH2CHCH2)3*": "Rh to 4 Rh; C to 2 Rh; H to 1 Rh; C to 1 Rh (×5)", "O*": "O to 4 Rh", "Rh(CH2CHCH2)2*": "Rh to 4 Rh; C to 2 Rh (×2); H to 1 Rh; C to 1 Rh (×2)", "CH2CH(CH2)O*": "C to 1 Rh (×2); O to 2 Rh"}, "along_the_path": {"before": {"eV_against_the_top_on_the_structures_mesh": -0.04, "parting_Rh1–C23_Å": 2.1, "forming_C21–O26_Å": 3.5, "bonded": "Rh to 4 Rh; C to 2 Rh (×2); H to 1 Rh (×2); C to 1 Rh (×3); O to 3 Rh"}, "top": {"eV_against_the_top_on_the_structures_mesh": 0.0, "parting_Rh1–C23_Å": 2.1, "forming_C21–O26_Å": 3.39, "bonded": "Rh to 4 Rh; C to 2 Rh (×2); H to 1 Rh; C to 1 Rh (×3); O to 3 Rh"}, "after": {"eV_against_the_top_on_the_structures_mesh": -0.03, "parting_Rh1–C23_Å": 2.11, "forming_C21–O26_Å": 3.3, "bonded": "Rh to 4 Rh; C to 2 Rh (×2); H to 1 Rh; C to 1 Rh (×3); O to 3 Rh"}}, "at_the_top": {"bonds_to_the_slab_Å": {"Rh1–Rh(s)": [2.6, 2.68, 2.8, 2.88], "C7–Rh(s)": [2.14, 2.37], "H9–Rh(s)": [1.87], "C10–Rh(s)": [2.09], "C13–Rh(s)": [2.24], "C18–Rh(s)": [2.2, 2.44], "C21–Rh(s)": [2.19], "O26–Rh(s)": [1.94, 2.06, 2.19]}, "own_bonds_Å": {"Rh1–C2": 2.19, "Rh1–C5": 2.2, "C2–C5": 1.41, "C5–C7": 1.47, "C7–H9": 1.17, "C10–C13": 1.46, "Rh1–C15": 2.1, "C13–C15": 1.47, "C18–C21": 1.48, "Rh1–C23": 2.1, "C21–C23": 1.47}, "bader_charge_e": -1.13, "bader_charges_e": {"Rh1": 0.31, "C2": -0.08, "C5": -0.07, "C7": -0.18, "C10": -0.11, "C13": -0.09, "C15": -0.07, "C18": -0.2, "C21": -0.11, "C23": -0.08, "O26": -0.8}, "work_function_eV": {"clean": 5.37, "with_it": 4.65}, "d_band_centre_of_the_bonded_atoms_when_clean_eV": -1.69, "largest_move_of_a_slab_atom_Å": 0.17, "wavenumbers_cm-1": "55i 73 90 92 114 126 133 142 170 190 203 213 231 262 291 300 321 326 344 357 414 447 462 480 482 490 509 526 609 640 684 701 752 782 834 878 904 907 917 928 942 948 957 984 1008 1013 1026 1088 1124 1127 1144 1154 1169 1199 1236 1292 1309 1355 1383 1394 1403 1404 1471 2256 2483 2749 2792 2925 2929 2951 2959 2998 3001 3004 3006 3023 3028 3107", "structure_Å": "Rh1 0.00 0.00 2.01; C2 -1.26 -0.28 3.78; H3 -1.17 0.55 4.48; H4 -1.08 -1.27 4.21; C5 -2.10 -0.15 2.66; H6 -2.62 0.80 2.48; C7 -2.60 -1.29 1.87; H8 -2.35 -2.27 2.31; H9 -3.76 -1.26 1.88; C10 3.62 -1.28 2.06; H11 4.40 -2.00 2.37; H12 3.75 -0.30 2.54; C13 2.25 -1.80 2.11; H14 2.19 -2.90 1.97; C15 1.27 -1.29 3.08; H16 1.71 -0.71 3.90; H17 0.62 -2.10 3.45; C18 -0.84 3.16 1.85; H19 -1.55 2.56 2.44; H20 -0.97 4.22 2.15; C21 0.57 2.71 1.93; H22 1.33 3.55 1.94; C23 0.89 1.67 2.93; H24 1.97 1.52 3.08; H25 0.38 1.80 3.90; O26 0.18 5.97 1.10; Rh(s) -1.44 -1.16 0.08; Rh(s) -1.39 1.59 0.06; Rh(s) 1.39 -1.16 0.15; Rh(s) 1.27 1.65 0.15; Rh(s) -4.10 -1.11 0.05; Rh(s) 4.01 -1.10 0.02; Rh(s) -1.45 4.23 0.03; Rh(s) -1.33 6.91 0.06; Rh(s) 1.40 7.06 0.06; Rh(s) 1.29 4.39 0.07"}}, "notes": ["Whatever has over nine atoms other than H is in a wider cell than the rest. Each energy is taken against its own cell's clean slab."], "doubts": ["Some of these results are doubtful; see the notes after them."], "notes_on_the_results": {"doubts": ["Rh(CH2CHCH2)3* is 0.22 eV higher in rev-vdW-DF2 in the lowest pose found with no bond past the usual limit."]}, "run_times": ["a search for a fragment's poses with the learned potential PET-MAD (150 atoms): 2,967 s on 16 vCPUs (Intel Xeon).", "a search for a step's saddles with the learned potential PET-MAD, 3 runs (151 atoms): 4,825 to 9,725 s each on 16 vCPUs (AMD EPYC, Intel Xeon).", "rev-vdW-DF2 search for a saddle and its ends in our DFT code, with the learned potential PET-MAD choosing the steps, 7 runs (151 atoms): 506 to 13,518 s each on 16 vCPUs (AMD EPYC, Intel Xeon).", "rev-vdW-DF2 relaxation of a slab in our DFT code (125 atoms): 209 s on 16 vCPUs (Intel Xeon).", "a run of our DFT code that needed more memory, 2 runs (125 to 151 atoms): 912 to 1,022 s each on 16 vCPUs (Intel Xeon).", "rev-vdW-DF2 single point on a slab in our DFT code, with a search for lower electronic states, 2 runs (125 to 151 atoms): 524 to 1,073 s each on 32 vCPUs (Intel Xeon).", "r²SCAN+rVV10 single point on a slab in our DFT code, with a search for lower electronic states, 2 runs (125 to 151 atoms): 552 to 561 s each on 16 vCPUs (Intel Xeon).", "optB88-vdW single point on a slab in our DFT code, with a search for lower electronic states, 2 runs (125 to 151 atoms): 151 to 250 s each on 16 vCPUs (AMD EPYC, Intel Xeon).", "RPBE single point on a slab in our DFT code, with a search for lower electronic states, 2 runs (125 to 151 atoms): 195 to 285 s each on 16 vCPUs (Intel Xeon).", "rev-vdW-DF2 single point on a slab in our DFT code, with a search for lower electronic states (125 atoms): 210 s on 16 vCPUs (Intel Xeon).", "searches for saddles and their ends with a learned potential, and not DFT (151 atoms): 30 s on one shared H100.", "rev-vdW-DF2 force constants of an adsorbate by finite differences in our DFT code, 5 runs (151 atoms): 1,337 to 2,639 s each on 16 vCPUs (AMD EPYC, Intel Xeon)."]}